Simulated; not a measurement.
{"formula": "KLaFe(CN)6", "space_group": "P-31c", "property": "electronic permittivity and Born charges", "method": {"name": "HSE06 perturbation theory, with the ions held, on the structure from r²SCAN", "program": "dft", "known_error": "In our tests of HSE06 on 19 crystals without moments, the electronic permittivity was typically 2% from the measured one, and at worst 35% too low."}, "notes": ["The indices and the reflectance, at normal incidence, hold well below the gap and above the vibrations, and the polarisability is by Clausius and Mossotti's relation. A single permittivity is a mean over directions, and the single index and the reflectance follow from the mean electronic permittivity. The principal indices are listed lowest first, and the birefringence is their spread.", "Tensors have x along a and y in the plane of a and b, and a Born tensor is that of the atom at its site's listed position, with a row for each direction of the field.", "The structure's stability wasn't tested in HSE06.", "The remaining notes are on the crystal's structure and ground state.", "The gap in r²SCAN is typically 20 to 30% too narrow, by our tests."], "values": {"electronic_permittivity": 2.79, "refractive_index": 1.67, "principal_refractive_indices": [1.668, 1.668, 1.677], "birefringence": 0.009, "reflectance_below_the_gap": 0.063, "electronic_polarisability_Å3_per_formula_unit": 24.4, "electronic_permittivity_tensor": [[2.78, 0, 0], [0, 2.78, 0], [0, 0, 2.81]], "born_charges_e": [{"site": "K", "mean": 1.23, "tensor": [[1.28, 0, 0], [0, 1.28, 0], [0, 0, 1.14]]}, {"site": "La", "mean": 4.44, "tensor": [[4.5, 0, 0], [0, 4.5, 0], [0, 0, 4.34]]}, {"site": "Fe", "mean": -2.62, "tensor": [[-2.54, 0.29, 0], [-0.29, -2.54, 0], [0, 0, -2.77]]}, {"site": "C", "mean": 1.1, "tensor": [[0.53, -0.39, -0.31], [-0.64, 1.63, 0.96], [-0.49, 1.01, 1.15]]}, {"site": "N", "mean": -1.61, "tensor": [[-0.91, 0.19, 0.21], [0.15, -2.32, -1.27], [0.17, -1.34, -1.61]]}]}, "structure": {"cell": {"a": 7.164, "c": 12.322}, "sites": [["K", "2c", "1/3", "2/3", 0.25], ["La", "2d", "2/3", "1/3", 0.25], ["Fe", "2b", 0, 0, 0], ["C", "12i", 0.0225, 0.2246, 0.5871], ["N", "12i", 0.038, 0.3666, 0.6411]], "relaxed_in": "r²SCAN", "starting_structure": "a measured one from the Crystallography Open Database"}, "ground_state": {"method": "r²SCAN", "program": "dft", "energy_above_hull_meV_per_atom": 131, "magnetic_order": "none"}, "run_times": {"this_property": ["HSE06 single point (30 atoms, 2×2×2 k-mesh): 17 s on 16 vCPUs (AMD EPYC).", "HSE06 DFPT permittivity and Born charges with their ground state (30 atoms, 2×2×2 k-mesh, further k-points of its own for the field's response): 38 s on 32 vCPUs (Intel Xeon).", "Together these used 25 vCPU-minutes."]}}